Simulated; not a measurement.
{"formula": "RbNaS", "space_group": "P4/nmm", "property": "point defect", "of": {"defect": "Na vacancy"}, "method": {"name": "HSE06 supercell at one k-point, with the atoms held where r²SCAN+rVV10 left them after a search in PBEsol, and corrected for its size", "program": "VASP 6.6.1, with our DFT code for the band gap and the permittivities, and pydefect 0.10.1 for the correction", "known_error": "This sort of defect wasn't checked systematically, but donors' levels deeper than 0.1 eV were 0.3 eV from measured ones on average, and anion vacancies' 0.5 eV; it binds localised holes less deeply than our study in r²SCAN, by up to 2 eV in the widest gaps."}, "notes": ["Charges from +1 to −1 were calculated, in a supercell of 48 atoms whose images lie 12.0 Å apart. There, at one mean-value k-point, away from Γ, VASP relaxed six defect structures with PBEsol, and then, with r²SCAN+rVV10, the best at each charge that the defect held. A relaxation stops, often at its first step in the second functional, once it is predicted to gain under 4 meV more in the first or 8 meV in the second, and that gain is counted. One that runs out of steps may have up to 50 meV left. The size correction (after Kumagai and Oba) uses a static permittivity of 6.9 to 7.6 by axis.", "The remaining notes are on the crystal's structure and ground state.", "The gap in r²SCAN+rVV10 is typically 20 to 30% too narrow, by our tests."], "caution": "Some of these results are doubtful; see the notes after them.", "structure": {"origin_choice": 2, "cell": {"a": 4.664, "c": 7.508}, "sites": [["Rb", "2c", 0.25, 0.25, 0.3509], ["Na", "2a", 0.75, 0.25, 0], ["S", "2c", 0.25, 0.25, 0.7943]], "relaxed_in": "r²SCAN+rVV10", "starting_structure": "a measured one from the Crystallography Open Database"}, "values": {"host_band_gap_eV": 3.46, "stable_charges": [0, -1], "further_charges_may_be_stable": true, "transition_levels": [{"charges": "0/-1", "above_valence_band_eV": null, "below_conduction_band_eV": null}]}, "ground_state": {"method": "r²SCAN+rVV10", "program": "our DFT code", "energy_above_hull_meV_per_atom": 0, "magnetic_order": "none"}, "notes_on_the_results": {"notes": ["VASP then ran HSE06 on two of the defect's structures and on the perfect cell, with the atoms held. Those are the states that were stable in r²SCAN or might become so, and the hybrid hasn't tested any other charge. The valence-band top is the perfect cell's highest level, moved by r²SCAN's step from its k-point to the true top, and the gap of 3.5 eV is HSE06's by our DFT code.", "As the Fermi level rises through the gap, the defect's charge goes from 0 to −1. (0/−1) isn't settled: at a charge of 0, the study in r²SCAN, with self-interaction taken out, traps its hole, and the hybrid binds it less than that study does, and by under 0.6 eV if at all, on a structure from that study. It isn't known whether the defect can turn positive.", "Counting from the valence-band top, the study from r²SCAN+rVV10's energies, in the same gap, has (0/−1) at 0.99 eV. That study's energy at a charge of 0 isn't plain r²SCAN's, whose self-interaction tends to spread a carrier. The trapped hole's energy is taken from its orbital, as calculated in the same structure without that carrier.", "At a charge of −1, its 4 nearest S (at first 2.80 Å away) move about 0.2 Å outwards, and its 4 nearest Na (at first 3.30 Å away) move about 0.1 Å inwards.", "With self-interaction taken out, the study in r²SCAN traps a hole 0.99 eV from the valence-band top, at a charge of 0. Methods can differ by half an eV or more on such a carrier, even on one structure.", "These further numbers aren't settled. A state at a charge of 0 isn't counted, since a carrier is bound less than in r²SCAN with its self-interaction taken out. If it is counted, then by HSE06's own states, at 0 and −1, (0/−1) lies 0.37 eV above the valence-band top. The energy of so spread a hole depends on the cell. At its one k-point, the perfect crystal's highest filled level lies 0.10 eV below the valence-band top, and the hole gains up to 0.10 eV by exchange with itself.", "No starting structure put a second hole into the first one's distortion, so a state with two may lie lower than any here, which would deepen its level or add one.", "HSE06 often makes so wide a gap too narrow, by a few tenths of an eV or, in the widest, by over 2 eV, so levels may lie further from one edge or both than is given, and one just inside the true gap may be missed.", "The remaining notes are on the crystal's structure and ground state.", "Learned potentials relaxed some other structures of this formula and put them higher, and DFT didn't calculate them, so one may still be lower."]}, "run_times": {"this_property": ["Our DFT code, r²SCAN single point, 2 runs (6 atoms): 6 s (75 k-points) and 9 s (256 k-points) on 4 vCPUs (AMD EPYC).", "Our DFT code, r²SCAN single point with band energies, 3 runs (6 atoms, 75 k-points): from 4 s (bands at 5 k-points) to 10 s (bands at 63 k-points) on 4 vCPUs (AMD EPYC), summing to 22 s.", "Our DFT code, HSE06 single point (6 atoms, 32 k-points): 8 s on 16 vCPUs (Intel Xeon).", "Our DFT code, r²SCAN single point with band energies (6 atoms, 128 k-points, bands at 4 k-points): 5 s on 4 vCPUs (Intel Xeon).", "Our DFT code, r²SCAN DFPT Γ-point phonons, permittivity and Born charges with their ground state (6 atoms, 75 k-points, further k-points of its own for the field's response): 22 s on 4 vCPUs (Intel Xeon).", "pydefect, finite-size charge corrections, 9 runs: 2 to 4 s each on 4 vCPUs, summing to 23 s.", "Its runs, timed or not, include those on the perfect crystal, and the semilocal search for the defect's structures."]}}